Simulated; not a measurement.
{"material": "amorphous SiO₂/largely crystalline HfO₂ with an oxide layer of 75% Y and 25% Sr", "family": "dipole layers between amorphous silica and largely crystalline hafnia", "design": {"dopant": "Sr", "codopant": "Y", "share": 75}, "added_cations_1e14_per_cm2": {"Sr": 1.81, "Y": 5.44}, "method": "Learned potentials made this structure. NEP89 quenched the two films, and PET-MAD relaxed them, and then, with every mass set to 25 u, melted the middle of the stack at 5000 K, held it at 3200 K for 4.5 ps, cooled it to 1400 K in 9 ps and then to 100 K, and relaxed it. r²SCAN at 500 eV (PAW, Γ point, dipole correction) then relaxed it for up to 12 steps, towards 0.12 eV/Å. Atoms tagged 0 stayed where the potentials put them, and those tagged 2 moved as one body. The undoped stacks' and crystalline oxides' values were calculated beforehand in the DFT code, with the same PAW files. A threshold shift is the vacuum step of a blank, which is the same stack with a layer of HfO₂, less this stack's.", "check_against_measurements": "This method missed its check: for six elements, differences between mean shifts were 0.32 V off, where 0.25 was allowed and predicting no change gives 0.44. That supports a large change's direction, and not its size. The other quantities are unchecked. Measured with Sr alone, in other stacks: the most negative of five caps of unknown dose (Kirsch et al., Applied Physics Letters, 2008), whose shifts were 0.25 to 0.6 V in size (Sivasubramani et al., VLSI Symposium 2007). Measured with Y alone, in other stacks: −0.14 V for 0.1 nm of its oxide, and −0.22 V for 0.7 nm (Zheng et al., IEEE Transactions on Electron Devices, 2022).", "limits": "There is no silicon channel, gate metal or fixed charge, and the layer was put at the interface by hand. The potentials have no explicit long-range electrostatics. PET-MAD's energies favour large dipoles more than r²SCAN's do, so it probably exaggerates differences between layers. The slab's free faces can set its gap. The melt's height is fixed by an assumed volume for each oxide, which the added thickness mostly repeats.", "note": "This is one small glass. Its step scatters from glass to glass by 0.6 to 1.2 V, depending on the layer, so only the mean of many is a prediction. A state's shares are as the DFT code divides it among the atoms, and another division would give other shares.", "zero_of_the_shifts": "The blank only adds HfO₂ to HfO₂, which should shift nothing, yet its vacuum step lies 0.26 ± 0.05 V from that of the stack with no layer, for an unknown cause. So the zero of these shifts is unsure by about that much, and those from the blank were mostly more negative than the measured ones.", "threshold_shift_of_all_cells_V": {"mean": -0.587, "standard_error": 0.08, "cells": 128, "mean_from_the_stack_with_no_layer": -0.322}, "r2SCAN": {"vacuum_step_hafnia_less_silica_eV": -1.716, "slab_gap_eV": 3.764, "highest_filled_state_shares": {"O": 0.94, "Si": 0.05, "Hf": 0.0, "Y": 0.01, "Sr": 0.0}, "lowest_empty_state_shares": {"O": 0.46, "Si": 0.0, "Hf": 0.49, "Y": 0.05, "Sr": 0.0}, "threshold_shift_V": 0.036, "largest_force_left_eV_per_angstrom": 0.079, "dopants": {"Sr": {"effective_coordination_number": 5.93, "oxygen_bond_angstrom": 2.601, "share_of_its_oxygens_on_Si": 0.62, "share_of_its_oxygens_on_Hf": 0.38}, "Y": {"effective_coordination_number": 5.16, "oxygen_bond_angstrom": 2.254, "share_of_its_oxygens_on_Si": 0.5, "share_of_its_oxygens_on_Hf": 0.61}}, "Si_O_Si_bridges": 41, "oxygens_on_one_Si": 14, "O_O_bonds": 0}, "structure_from_the_learned_potentials": {"cell_angstrom": [10.5, 10.5, 29.0], "elements": "O O Si O O Si O Si Si O O O Si O O O O O O O O O O Si O O O O O Si Si O Si Si O O O O Si O O O O Si Si O Si Si Si O O Si Si O Si O O O Si O O O Si O Si O O Si O O O Si O O Hf O O O Hf O Hf O O O O O O Hf O O Hf O O O O O Hf O Hf O Hf O Hf O Hf Hf O Hf Hf Hf O Hf O O Hf O O Hf O Hf O Hf O O O O O O O O Hf Hf O Hf O O O O Hf O Hf O O O Y Y O O Y Sr Y O Sr O O O Y Y O O O O O", "tags": "1011100100000111101111000110011001011110001000101000001011010010000110101212212112111221121111211222112222122221212121221122122111121112222112121111111111111111111", "positions_angstrom": [[6.797, 7.128, 11.227], [4.267, 9.809, 8.655], [2.961, 1.448, 11.684], [2.038, 8.171, 12.791], [5.405, 1.956, 14.627], [1.011, 0.326, 6.608], [6.202, 9.382, 6.735], [8.291, 0.352, 11.678], [4.406, 6.244, 7.076], [1.91, 1.123, 5.506], [3.037, 5.492, 7.467], [6.726, 3.792, 5.047], [10.164, 8.204, 6.495], [0.932, 6.267, 9.998], [9.915, 2.832, 13.535], [1.482, 1.899, 12.26], [8.07, 3.291, 11.682], [7.624, 4.59, 7.465], [2.535, 9.026, 10.347], [6.834, 7.844, 13.727], [3.97, 2.599, 12.068], [2.792, 1.093, 10.068], [8.337, 10.475, 7.725], [10.288, 6.881, 9.036], [7.386, 8.302, 8.774], [1.858, 3.934, 9.187], [8.314, 9.306, 11.148], [5.408, 3.419, 7.329], [9.9, 5.67, 8.031], [3.121, 8.953, 11.892], [5.8, 7.273, 12.584], [10.489, 1.35, 7.313], [3.357, 1.663, 6.033], [1.44, 4.774, 10.495], [8.288, 2.269, 6.393], [0.162, 3.89, 11.172], [2.536, 5.035, 11.582], [2.797, 2.773, 14.852], [7.803, 8.019, 10.304], [9.252, 4.658, 5.543], [2.946, 2.609, 7.314], [0.332, 9.541, 5.882], [8.104, 0.282, 13.295], [2.288, 4.052, 7.642], [7.985, 3.82, 6.075], [8.599, 2.178, 9.029], [7.594, 2.59, 10.306], [4.647, 9.438, 7.114], [2.802, 10.208, 9.227], [0.233, 6.815, 5.86], [1.908, 10.267, 7.832], [6.268, 4.406, 8.318], [8.918, 1.454, 7.632], [4.84, 5.424, 5.711], [1.162, 7.322, 13.854], [10.433, 8.205, 8.109], [10.089, 7.296, 13.394], [6.488, 3.651, 9.71], [7.622, 9.087, 7.388], [9.098, 7.034, 10.162], [4.16, 0.255, 6.261], [5.475, 5.844, 8.285], [10.475, 2.453, 12.048], [4.175, 7.852, 6.867], [10.364, 5.351, 6.498], [8.543, 8.26, 6.336], [1.026, 4.237, 6.641], [4.034, 1.89, 15.473], [4.572, 8.226, 12.083], [4.233, 2.712, 5.117], [7.105, 1.105, 10.84], [5.255, 3.833, 5.732], [5.493, 7.753, 20.344], [6.665, 0.818, 23.893], [7.118, 2.87, 19.843], [6.668, 4.318, 23.903], [1.414, 0.816, 23.893], [8.233, 10.003, 18.535], [2.709, 9.558, 23.524], [0.073, 7.822, 20.303], [6.917, 5.93, 19.738], [9.435, 2.566, 22.134], [1.83, 5.876, 14.21], [6.506, 3.644, 18.056], [3.223, 2.719, 19.219], [9.106, 7.818, 23.945], [6.713, 6.064, 21.941], [4.461, 4.241, 18.1], [8.448, 8.153, 16.284], [6.71, 9.568, 21.936], [1.315, 6.178, 19.793], [0.721, 1.962, 17.831], [0.217, 9.362, 18.004], [5.474, 6.18, 18.223], [6.714, 2.574, 21.939], [10.494, 4.273, 16.441], [8.596, 3.975, 17.077], [1.462, 6.062, 21.941], [2.712, 2.562, 23.527], [6.666, 7.819, 23.894], [6.736, 9.431, 19.754], [8.21, 5.848, 17.893], [7.961, 9.564, 23.519], [4.182, 9.56, 22.134], [0.048, 0.816, 22.419], [7.962, 2.564, 23.523], [3.042, 7.926, 17.019], [7.962, 6.065, 23.526], [2.71, 6.06, 23.528], [0.047, 7.815, 22.42], [3.855, 7.812, 23.951], [9.552, 0.779, 17.608], [3.86, 4.31, 23.953], [8.698, 2.342, 18.667], [5.296, 7.812, 22.423], [7.927, 7.72, 19.66], [4.184, 6.062, 22.14], [1.856, 9.62, 16.546], [1.413, 7.812, 23.896], [0.05, 4.315, 22.424], [2.9, 5.586, 18.708], [1.249, 9.434, 19.835], [9.106, 0.812, 23.944], [9.433, 9.566, 22.128], [2.563, 10.186, 18.525], [3.854, 0.807, 23.946], [1.464, 2.572, 21.94], [0.431, 0.782, 20.281], [0.553, 4.315, 20.185], [5.902, 0.896, 20.066], [4.133, 7.64, 18.682], [5.301, 4.314, 22.427], [4.432, 2.47, 16.965], [1.316, 2.545, 19.647], [8.127, 4.457, 20.288], [4.186, 2.564, 22.14], [1.46, 9.563, 21.937], [9.109, 4.313, 23.947], [5.295, 0.812, 22.421], [2.616, 7.869, 19.983], [9.194, 7.749, 18.057], [1.417, 4.315, 23.902], [3.951, 5.037, 16.324], [9.434, 6.065, 22.137], [1.91, 5.967, 16.457], [3.577, 4.375, 13.264], [3.366, 0.416, 15.972], [5.286, 5.86, 13.182], [7.533, 2.375, 14.231], [8.929, 5.438, 12.229], [0.636, 2.451, 15.38], [5.468, 4.319, 20.256], [6.254, 6.252, 15.757], [1.134, 8.11, 15.306], [5.303, 9.317, 18.333], [0.294, 0.262, 15.833], [8.724, 8.795, 14.3], [4.322, 0.855, 18.376], [3.286, 10.491, 12.387], [8.744, 1.923, 16.101], [7.665, 4.304, 15.34], [9.699, 1.149, 11.39], [0.405, 6.604, 18.045]]}, "structure_after_r2SCAN": {"cell_angstrom": [10.5, 10.5, 29.0], "elements": "O O Si O O Si O Si Si O O O Si O O O O O O O O O O Si O O O O O Si Si O Si Si O O O O Si O O O O Si Si O Si Si Si O O Si Si O Si O O O Si O O O Si O Si O O Si O O O Si O O Hf O O O Hf O Hf O O O O O O Hf O O Hf O O O O O Hf O Hf O Hf O Hf O Hf Hf O Hf Hf Hf O Hf O O Hf O O Hf O Hf O Hf O O O O O O O O Hf Hf O Hf O O O O Hf O Hf O O O Y Y O O Y Sr Y O Sr O O O Y Y O O O O O", "tags": "1011100100000111101111000110011001011110001000101000001011010010000110101212212112111221121111211222112222122221212121221122122111121112222112121111111111111111111", "positions_angstrom": [[6.803, 7.186, 11.128], [4.267, 9.809, 8.655], [3.068, 1.582, 11.542], [2.141, 8.361, 12.765], [5.496, 1.975, 14.29], [1.011, 0.326, 6.608], [6.202, 9.382, 6.735], [8.4, 0.373, 11.537], [4.406, 6.244, 7.076], [1.91, 1.123, 5.506], [3.037, 5.492, 7.467], [6.726, 3.792, 5.047], [10.164, 8.204, 6.495], [1.018, 6.341, 9.912], [9.976, 2.92, 13.335], [1.577, 2.018, 12.122], [7.97, 3.264, 11.682], [7.624, 4.59, 7.465], [2.531, 9.125, 10.338], [6.973, 8.001, 13.562], [4.083, 2.74, 11.865], [2.852, 1.182, 9.956], [8.337, 10.475, 7.725], [10.288, 6.881, 9.036], [7.386, 8.302, 8.774], [1.859, 3.923, 9.175], [8.468, 9.321, 11.052], [5.408, 3.419, 7.329], [9.9, 5.67, 8.031], [3.21, 9.108, 11.832], [5.884, 7.424, 12.484], [10.489, 1.35, 7.313], [3.357, 1.663, 6.033], [1.464, 4.847, 10.428], [8.288, 2.269, 6.393], [0.15, 3.989, 11.065], [2.589, 5.097, 11.479], [2.915, 2.854, 14.568], [7.877, 8.023, 10.27], [9.252, 4.658, 5.543], [2.946, 2.609, 7.314], [0.332, 9.541, 5.882], [8.242, 0.354, 13.15], [2.288, 4.052, 7.642], [7.985, 3.82, 6.075], [8.599, 2.178, 9.029], [7.562, 2.58, 10.274], [4.647, 9.438, 7.114], [2.814, 10.26, 9.196], [0.233, 6.815, 5.86], [1.908, 10.267, 7.832], [6.268, 4.406, 8.318], [8.918, 1.454, 7.632], [4.84, 5.424, 5.711], [1.194, 7.389, 13.629], [10.433, 8.205, 8.109], [10.158, 7.358, 13.094], [6.464, 3.638, 9.699], [7.622, 9.087, 7.388], [9.119, 6.986, 10.164], [4.16, 0.255, 6.261], [5.475, 5.844, 8.285], [10.566, 2.522, 11.875], [4.175, 7.852, 6.867], [10.364, 5.351, 6.498], [8.543, 8.26, 6.336], [1.026, 4.237, 6.641], [4.137, 1.934, 15.141], [4.656, 8.383, 12.012], [4.233, 2.712, 5.117], [7.141, 1.062, 10.76], [5.255, 3.833, 5.732], [5.556, 7.86, 19.932], [6.741, 0.918, 23.474], [7.234, 2.957, 19.439], [6.744, 4.418, 23.484], [1.49, 0.916, 23.475], [8.343, 10.125, 18.217], [2.785, 9.659, 23.106], [0.152, 7.918, 19.885], [7.013, 6.01, 19.336], [9.511, 2.666, 21.715], [1.88, 5.955, 13.944], [6.656, 3.772, 17.66], [3.292, 2.81, 18.818], [9.183, 7.918, 23.527], [6.789, 6.165, 21.522], [4.574, 4.318, 17.708], [8.506, 8.253, 16.03], [6.786, 9.668, 21.517], [1.434, 6.264, 19.397], [0.865, 1.992, 17.416], [0.313, 9.454, 17.634], [5.562, 6.28, 17.828], [6.79, 2.675, 21.52], [10.636, 4.345, 16.103], [8.733, 4.082, 16.679], [1.538, 6.162, 21.522], [2.788, 2.662, 23.108], [6.742, 7.919, 23.476], [6.819, 9.524, 19.353], [8.339, 5.938, 17.546], [8.037, 9.665, 23.101], [4.258, 9.661, 21.715], [0.124, 0.916, 22.001], [8.038, 2.664, 23.105], [3.147, 8.009, 16.594], [8.038, 6.165, 23.107], [2.787, 6.16, 23.11], [0.123, 7.915, 22.001], [3.931, 7.912, 23.532], [9.642, 0.874, 17.258], [3.936, 4.41, 23.534], [8.868, 2.462, 18.331], [5.372, 7.912, 22.004], [8.001, 7.813, 19.304], [4.26, 6.163, 21.722], [1.915, 9.671, 16.195], [1.49, 7.912, 23.477], [0.127, 4.416, 22.005], [3.017, 5.67, 18.319], [1.342, 9.523, 19.443], [9.182, 0.913, 23.526], [9.509, 9.666, 21.709], [2.677, 10.223, 18.146], [3.93, 0.907, 23.528], [1.54, 2.672, 21.521], [0.515, 0.874, 19.867], [0.646, 4.41, 19.765], [5.976, 0.99, 19.67], [4.225, 7.746, 18.276], [5.377, 4.415, 22.009], [4.599, 2.526, 16.611], [1.392, 2.642, 19.242], [8.204, 4.545, 19.931], [4.263, 2.665, 21.721], [1.536, 9.663, 21.518], [9.186, 4.413, 23.528], [5.372, 0.913, 22.002], [2.704, 7.953, 19.58], [9.315, 7.83, 17.755], [1.493, 4.415, 23.483], [4.062, 5.086, 15.931], [9.51, 6.165, 21.718], [2.003, 6.011, 16.137], [3.718, 4.5, 13.116], [3.429, 0.495, 15.64], [5.378, 6.02, 13.101], [7.599, 2.428, 13.924], [8.917, 5.363, 12.421], [0.778, 2.483, 15.069], [5.555, 4.412, 19.832], [6.408, 6.414, 15.476], [1.036, 8.126, 15.101], [5.42, 9.404, 17.905], [0.324, 0.288, 15.436], [8.937, 8.928, 14.105], [4.404, 0.927, 18.0], [3.397, 10.652, 12.292], [8.833, 2.05, 15.796], [7.861, 4.469, 14.907], [9.785, 1.216, 11.231], [0.517, 6.68, 17.679]]}, "run_times": ["melt and quench of 2 cells with the learned potential PET-MAD, 64 runs (163 atoms): 2,223 to 6,086 s each on 4 vCPUs (AMD EPYC, Intel Xeon).", "r²SCAN relaxation, 128 runs (163 atoms): 107 to 1,267 s each on 16 vCPUs (AMD EPYC, Intel Xeon).", "HSE06 single point, 4 runs (163 atoms): 440 to 743 s each on 16 vCPUs (AMD EPYC)."]}